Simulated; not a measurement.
{"formula": "Ce7Ni3", "space_group": "P6_3mc", "property": "a calculation that gave no result", "of": "relaxed structure and ground state", "method": {"name": "vdW-DF2", "program": "VASP 6.6.1", "in_general": "The crystal is relaxed with density functional theory in VASP, a plane-wave PAW code, using vdW-DF2, a nonlocal van der Waals functional, with spin. DFT starts from a learned potential's guess (PET-MAD or PET-OMat) where that lies near the starting structure, and from the starting structure too where the guess goes far. A few collinear magnetic orders are tried wherever a moment survives, and the relaxation keeps the starting symmetry unless such an order lowers it. All this is at 0 K, for perfectly ordered crystals, without zero-point energy, spin–orbit coupling or a Hubbard U. VASP gives the energies, forces and stresses, and our own optimiser moves the atoms and the cell, with the stress corrected for the finite cutoff."}, "notes": ["Its times may leave out other runs that it had begun."], "structure": {"relaxed_in": null, "starting_structure": "a measured one from the Crystallography Open Database", "before_relaxation": {"space_group": "P6_3mc", "cell": {"a": 9.92, "c": 6.33}, "sites": [["Ce", "2b", "1/3", "2/3", 0], ["Ce", "6c", 0.125, 0.875, 0.2112], ["Ce", "6c", 0.4609, 0.5391, 0.5123], ["Ni", "6c", 0.1882, 0.8118, 0.7608]]}}, "notes_on_the_results": {"notes": ["The electrons did not reach self-consistency."]}, "run_times": {"this_calculation": ["VASP, vdW-DF2 single point, with its SCF unconverged, 4 runs (20 atoms, 12 k-points, spin-polarised, light settings): 56 to 62 min each on 32 vCPUs (AMD EPYC), summing to 3.9 h.", "VASP, check of an input that wasn't run, unfinished, 2 runs: 2 s each on 32 vCPUs (AMD EPYC).", "Together these used 126 vCPU-hours."]}}